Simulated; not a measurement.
{"formula": "Y2NiZn5", "space_group": "Cmcm", "property": "orbital make-up of the electronic states", "method": {"name": "r²SCAN, with Löwdin's projections of the states", "program": "our DFT code", "known_error": "In our tests on 61 crystals, our DFT code and VASP agreed within 0.05 eV on a centre and 1 point on a share nine times in ten, but another choice of orbitals often changes a share by 10 to 60% of itself, and typically moves a centre by 0.1 eV, or by 0.3 for an early metal's d and 0.7 for a metal's p."}, "notes": ["Our DFT code projects the states on free atoms' orbitals, made orthogonal by Löwdin's method, and our own script averages over energy, so counts and shares are approximate.", "A shell's centre is the mean energy of the middle 80% of its filled states, over all its element's atoms, and its marks are the means around their 10% and 90% points. Its count includes its share of the bonds, so a formally empty shell has one too.", "In our tests against measurement (in arXiv:1505.05245 and arXiv:2007.11150), r²SCAN put the d states of Zn and Cd 1.6 to 3.2 eV too high.", "Energies are from the Fermi level, and states are counted down to −12 eV, or −17 for Y 4d and Zn 3d. A shell may have gaps between its marks, so its centre is a mean and needn't be a level. Weight in a distant band can pull a mark far out, and the centre too.", "Densities of states are of both spins, and are converged to about 5%, except beside narrow peaks and in dips. Those at the Fermi level are averaged over about 0.1 eV, so beside a steep edge they take in its tail.", "The d shell of Y is wide enough to take in part of the neighbours' states, so its weight in the filled states and at the Fermi level can be too high."], "caution": "Some of these results are doubtful; see the notes after them.", "values": {"filled_shells": {"Y 4d": {"electrons_per_atom": 2.6, "centre_eV": -2.05, "lower_mark_eV": -5.8, "upper_mark_eV": -0.3}, "Ni 3d": {"electrons_per_atom": 9.0, "centre_eV": -1.57, "lower_mark_eV": -2.2, "upper_mark_eV": -0.9}, "Zn 3d": {"electrons_per_atom": 10.0, "centre_eV": -7.43, "lower_mark_eV": -8.0, "upper_mark_eV": -6.9}}, "states_at_the_fermi_level_per_eV_per_atom": 0.47, "mean_states_per_eV_per_atom_in_ranges_from_the_fermi_level": {"−1.5 to 0 eV": 0.69, "−0.3 to 0 eV": 0.51, "0 to 0.3 eV": 0.5, "0 to 1.5 eV": 0.47}, "shares_at_the_fermi_level_percent": {"Y 4d": 43, "Ni 3d": 12, "Zn 3d": 1, "the rest": 43}, "states_at_the_fermi_level_per_eV_per_atom_of_its_element": {"Y 4d": 0.82, "Ni 3d": 0.46, "Zn 3d": 0.009}}, "structure": {"cell": {"a": 4.143, "b": 15.735, "c": 8.785}, "sites": [["Y", "4a", 0, 0, 0], ["Y", "4c", 0, 0.1884, 0.25], ["Ni", "4c", 0, 0.5551, 0.25], ["Zn", "4c", 0, 0.402, 0.25], ["Zn", "8f", 0, 0.1913, 0.6077], ["Zn", "8f", 0, 0.3549, 0.5229]], "relaxed_in": "r²SCAN", "starting_structure": "a calculated one from the Alexandria database"}, "ground_state": {"method": "r²SCAN", "program": "our DFT code", "energy_above_hull_meV_per_atom": 76, "magnetic_order": "none"}, "notes_on_the_results": {"notes": ["Within 1.5 eV of the Fermi level the density of states, per eV and atom and averaged over about 0.1 eV, is highest (1.30) at the lower end of that range. Within 1.5 eV of the Fermi level it is lowest (0.32) at the upper end of that range.", "The rest of the states lies in shells that aren't named, such as most elements' outer s, or in no orbital, as between the atoms. At the Fermi level it is so large that the named shells are a poor description. Most metals' empty p shells aren't projected on, so their neighbours' counts and shares take in part of that weight."]}, "run_times": {"this_property": ["Our DFT code, r²SCAN single point with density of states (16 atoms, 324 k-points, 2,048-point k-mesh for the density of states): 2.4 min on 16 vCPUs (Intel Xeon)."]}}